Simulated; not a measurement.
{"step": "CH2C(O)CHCO* → CHC(O)CHCO* + H*", "face": "Rh(100)", "about": "Part of a network of reactions for the thermal atomic layer deposition of Rh on itself. The slab was cut from the crystal at rev-vdW-DF2's lattice (a = 3.811 Å), and is 7.6 Å thick, with its lowest 60% of atoms held. In rev-vdW-DF2 its surface energy is 14% above that of the lowest face that was tried, (111). In rev-vdW-DF2's tests of this slab with Cl, CO and an adatom, a finer k-mesh than the energies' moved an energy of adsorption by up to 0.01 eV (0.6%), a wider cell (where the site was the same) by 0.007 eV (0.4%), and more held layers by 0.02 eV (1.1%), where the percentages are of those energies' mean size.", "method": "Plane-wave PAW DFT in our DFT code. rev-vdW-DF2 made the structures and vibrations, from starts that learned potentials proposed, and r²SCAN+rVV10, optB88-vdW and RPBE are single points on those structures. optB88-vdW is close kin to rev-vdW-DF2, so their agreement shows little, and RPBE has no dispersion, so it binds large fragments too weakly. A star marks what is adsorbed. Each fragment is alone in its cell on a clean face, where a film that grows is crowded and rough. Energies are electronic, with no zero-point energy unless they say so. The slab is Rh80, with its lowest 48 atoms held, in a cell of 1.16 nm² by 25 Å, with a dipole correction. Its k-mesh is 2×2 shifted for structures and 3×3 for energies, which are extrapolated from a Gaussian smearing of 0.2 eV. Each energy had a search for lower electronic states. rev-vdW-DF2's also tested for a magnet, and the other methods have spin only where it found one. Wavenumbers are with the slab held still, so by the reduced mass the stretch of a bond to one of its atoms is too low, by up to about half where that atom is much the lighter. Reactants and products are each at their lowest found, and apart, from runs that aren't among those timed here. Atoms count as bonded within 1.22 times the sum of their covalent radii plus 0.1 Å, and hollows of different stacking aren't told apart.", "search": "The learned potential PET-MAD began 18 scans and 40 guesses with the bonds half made, and refined the lowest, which it also tried at 24 other places. Another learned potential climbed from 32 copies of the lowest tops. DFT tried 2 of the lowest paths, and a lower one may exist. Moves between sites and conformers are taken to be faster than the step. One calculator jumped between all these structures, which is the likely cause of any warning on its trajectory's energy.", "known_errors": ["Against 15 barriers of small molecules on Ru, Rh, Ir and NiAl, derived from measurements (three are those of functionals that match molecular beams, one of them RPBE), the mean absolute error was 0.41 eV (46% of the mean size) in rev-vdW-DF2, 0.50 (55%) in r²SCAN+rVV10, 0.35 (39%) in optB88-vdW and 0.16 (18%) in RPBE. On average rev-vdW-DF2 put the 7 from the gas 0.56 eV (77%) too low, the 5 splittings on the surface 0.29 eV (31%) too low and the 3 recombinations 0.28 eV (22%) too high. In rev-vdW-DF2, 29 differences between them of over 0.2 eV (0.87 on average) were 58% off, and 86% had the right sign. So rev-vdW-DF2 missed our pass mark (0.2 eV and 25%, with differences under 50% off and 85% right in sign). RPBE met it. Trends between faces are barely tested. No measured case had a halogen, a precursor or a large ligand, or was on Mo or a silicide.", "A random 162 steps were searched again on PET-MAD alone, about three times as hard and from another seed. In rev-vdW-DF2 its top was over 0.1 eV lower (about 14% of a typical barrier) in 24, and that much higher in 11. Only 10 of the lower ones were converged saddles that lead to the products, and those were at most 0.5 eV lower.", "As a test of the program alone, VASP made r²SCAN+rVV10 single points on the same structures for 1099 steps of smaller fragments without spin. Its barriers differed from our DFT code's by a mean 0.004 eV (0.6% of their mean size), and by at most 0.03."], "outcome": "The top is a saddle that was converged on DFT's forces, with a negative curvature along its mode. DFT relaxations from its two sides gave the structures before and after it. Those could stop at 0.05 eV/Å, so either may be a shelf and no true minimum.", "top_above_the_reactants_eV": {"rev-vdW-DF2": 0.96, "r²SCAN+rVV10": 1.02, "optB88-vdW": 1.05, "RPBE": 0.94, "range": "0.11 eV, 11% of their mean size (0.09 eV without RPBE)"}, "reaction_energy_eV": {"rev-vdW-DF2": 0.38, "r²SCAN+rVV10": 0.39, "optB88-vdW": 0.45, "RPBE": 0.35, "range": "0.10 eV, 25% of their mean size (0.07 eV without RPBE)", "signs": "agree"}, "rates": {"about": "By transition-state theory, at kT/h over the highest in free energy of the top and the two sides, with no tunnelling, diffusion or count of equivalent paths. Where two fragments meet, a constant is per site, and is to be multiplied by both coverages. The adsorbate's atoms vibrate harmonically on a rigid slab, with imaginary modes and those under 50 cm⁻¹ raised to that, which understates the entropy of what is loosely bound.", "°C": [200, 300, 400], "forward": {"rev-vdW-DF2_zero_point_change_to_the_top_eV": -0.17, "rev-vdW-DF2_prefactor_over_the_top_at_300_°C_per_s": "1.1e+13", "log10_rate_constant_per_s": {"rev-vdW-DF2": [4.5, 6.1, 7.2], "r²SCAN+rVV10": [3.9, 5.6, 6.7], "optB88-vdW": [3.6, 5.3, 6.5], "RPBE": [4.8, 6.3, 7.3], "range": [1.2, 1.0, 0.8], "range_without_RPBE": [0.9, 0.8, 0.7]}}, "backward": {"rev-vdW-DF2_zero_point_change_to_the_top_eV": 0.01, "rev-vdW-DF2_prefactor_over_the_top_at_300_°C_per_s": "6.9e+12", "log10_rate_constant_per_s": {"rev-vdW-DF2": [6.5, 7.6, 8.4], "r²SCAN+rVV10": [6.0, 7.2, 8.1], "optB88-vdW": [6.4, 7.5, 8.3], "RPBE": [6.5, 7.7, 8.4], "range": [0.5, 0.5, 0.3], "range_without_RPBE": [0.5, 0.4, 0.3]}}}, "in_rev-vdW-DF2": {"apart": {"CH2C(O)CHCO*": "C to 1 Rh (×3); O to 2 Rh (×2); C to 2 Rh", "CHC(O)CHCO*": "C to 2 Rh (×2); C to 1 Rh (×2); O to 1 Rh; O to 2 Rh", "H*": "H to 2 Rh"}, "along_the_path": {"before": {"eV_against_the_top_on_the_structures_mesh": -0.52, "parting_C1–H2_Å": 1.1, "bonded": "C to 1 Rh (×3); O to 1 Rh; C to 2 Rh; O to 2 Rh"}, "top": {"eV_against_the_top_on_the_structures_mesh": 0.0, "parting_C1–H2_Å": 1.59, "bonded": "C to 2 Rh (×2); H to 1 Rh; C to 1 Rh (×2); O to 1 Rh; O to 2 Rh"}, "after": {"eV_against_the_top_on_the_structures_mesh": -0.57, "parting_C1–H2_Å": 2.65, "bonded": "C to 2 Rh (×2); H to 2 Rh; C to 1 Rh (×2); O to 1 Rh; O to 2 Rh"}}, "at_the_top": {"bonds_to_the_slab_Å": {"C1–Rh(s)": [2.04, 2.1], "H2–Rh(s)": [1.62], "C4–Rh(s)": [2.51], "O5–Rh(s)": [2.13], "C6–Rh(s)": [2.15], "C8–Rh(s)": [2.04, 2.16], "O9–Rh(s)": [2.16, 2.17]}, "own_bonds_Å": {"C1–H3": 1.1, "C1–C4": 1.5, "C4–O5": 1.29, "C4–C6": 1.46, "C6–H7": 1.09, "C6–C8": 1.44, "C8–O9": 1.32}, "bader_charge_e": -0.96, "bader_charges_e": {"C1": -0.22, "H2": 0.02, "H3": 0.07, "C4": 0.75, "O5": -1.05, "C6": -0.09, "H7": 0.09, "C8": 0.47, "O9": -1.0}, "work_function_eV": {"clean": 5.37, "with_it": 5.13}, "d_band_centre_of_the_bonded_atoms_when_clean_eV": -1.69, "largest_move_of_a_slab_atom_Å": 0.23, "wavenumbers_cm-1": "807i 139 193 249 274 317 334 410 411 440 483 501 585 599 638 791 854 883 1039 1079 1143 1198 1313 1372 1877 2953 3072", "structure_Å": "C1 0.00 0.00 1.64; H2 0.28 -1.56 1.68; H3 0.67 0.19 2.49; C4 -1.45 0.10 2.01; O5 -2.18 -0.94 2.21; C6 -1.88 1.48 2.17; H7 -2.68 1.78 2.86; C8 -1.00 2.38 1.47; O9 -1.00 3.70 1.61; Rh(s) 0.41 -1.27 0.09; Rh(s) 0.36 1.51 0.23; Rh(s) -2.41 -1.24 0.12; Rh(s) -2.42 1.52 0.09; Rh(s) -2.41 4.23 0.04; Rh(s) 0.41 4.20 0.06"}}, "run_times": ["a search for a fragment's poses with the learned potential PET-MAD (89 atoms): 1,093 s on 16 vCPUs (Intel Xeon).", "a search for a step's saddles with the learned potential PET-MAD (89 atoms): 579 s on 16 vCPUs (AMD EPYC).", "rev-vdW-DF2 search for a saddle and its ends in our DFT code, with the learned potential PET-MAD choosing the steps (89 atoms): 1,063 s on 16 vCPUs (AMD EPYC).", "rev-vdW-DF2 relaxation of a slab in our DFT code (80 atoms): 67 s on 16 vCPUs (Intel Xeon).", "rev-vdW-DF2 single point on a slab in our DFT code, with a search for lower electronic states, 3 runs (80 to 89 atoms): 36 to 634 s each on 16 vCPUs (AMD EPYC, Intel Xeon).", "r²SCAN+rVV10 single point on a slab in our DFT code, with a search for lower electronic states, 2 runs (80 to 89 atoms): 157 to 592 s each on 16 vCPUs (AMD EPYC, Intel Xeon).", "optB88-vdW single point on a slab in our DFT code, with a search for lower electronic states, 2 runs (80 to 89 atoms): 86 to 129 s each on 16 vCPUs (AMD EPYC, Intel Xeon).", "RPBE single point on a slab in our DFT code, with a search for lower electronic states, 2 runs (80 to 89 atoms): 53 to 153 s each on 16 vCPUs (AMD EPYC, Intel Xeon).", "searches for saddles and their ends with a learned potential, and not DFT (89 atoms): 27 s on one shared H100.", "rev-vdW-DF2 force constants of an adsorbate by finite differences in our DFT code, 2 runs (89 atoms): 806 to 1,918 s each on 16 vCPUs (AMD EPYC, Intel Xeon)."]}